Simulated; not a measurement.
{"formula": "Cd2PtO4", "space_group": "Pbam", "property": "band gap", "method": {"name": "HSE06, without phonons or spin–orbit coupling, but for the values that name the coupling", "program": "dft", "known_error": "We have no test on such crystals, and in our tests on nine compounds of Pd, Pt or Ir without moments, none an oxide, fluoride or chloride, HSE06 missed the measured gap by 0.3 eV on average, either way."}, "notes": ["The change that spin–orbit coupling makes to the gap is from HSE06 made self-consistent with it.", "Coordinates of k are in the reciprocal axes of the conventional cell."], "structure": {"cell": {"a": 5.561, "b": 9.782, "c": 3.152}, "sites": [["Cd", "4g", 0.0583, 0.3216, 0], ["Pt", "2b", 0, 0, 0.5], ["O", "4g", 0.2233, 0.0374, 0], ["O", "4h", 0.1389, 0.8094, 0.5]], "relaxed_in": "r²SCAN", "starting_structure": "a calculated one from the Open Quantum Materials Database"}, "values": {"band_gap_eV": 2.05, "gap_type": "indirect", "valence_top_at": "zone-boundary point k = (0, 0, 0.5)", "conduction_bottom_at": "Γ", "least_direct_gap_eV": 2.15, "least_direct_gap_at": "Γ", "band_gap_with_spin_orbit_eV": 2.04, "least_direct_gap_with_spin_orbit_eV": 2.15}, "ground_state": {"method": "r²SCAN", "program": "dft", "energy_above_hull_meV_per_atom": 0, "band_gap_eV": 1.01, "band_gap_with_spin_orbit_eV": 1.0, "magnetic_order": "none"}, "run_times": {"this_property": ["HSE06 single point with band energies, 2 runs (14 atoms): 15 s (30 k-points, bands at 1 k-point) and 26 s (135 k-points, bands at 7 k-points) on 16 vCPUs.", "HSE06+SOC single point with band energies (14 atoms, 30 k-points, bands at 1 k-point): 86 s on 16 vCPUs (AMD EPYC).", "Together these used 34 vCPU-minutes."]}}